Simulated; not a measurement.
{"formula": "BiCuF5", "space_group": "C2/c", "property": "refractive index and optical absorption", "method": {"name": "r²SCAN by independent particles, moved to HSE06's gap, without excitons, local fields, phonons or spin–orbit coupling", "program": "dft", "known_error": "We have no test on magnets, and in our tests on 54 other crystals with direct gaps over 1.2 eV, it missed the refractive index measured below the gap by 3% on average."}, "notes": ["Spin–orbit coupling, which is left out, narrows the band gap by an estimated 0.06 eV, and may move the onsets by as much.", "The onsets share the error of HSE06's gap. In our tests on 44 magnetic insulators of 3d metals, HSE06 missed the measured gap, mostly an edge of absorption, by 0.7 eV on average, and was usually too wide.", "The remaining notes are on the crystal's structure and ground state.", "r²SCAN can choose the wrong magnetic order, or give one to a crystal that really has none."], "caution": "Some of these results are doubtful; see the notes after them.", "values": {"refractive_index_at_long_wavelengths": 1.61, "electronic_permittivity": 2.59, "refractive_index_at_589_nm": 1.63, "refractive_index_at_589_nm_by_polarisation": {"along b": 1.57, "along c": 1.63, "perpendicular to the bc plane": 1.7}, "birefringence_at_long_wavelengths": 0.112, "birefringence_at_589_nm": 0.129, "abbe_number": 39, "onset_of_direct_absorption_at_1_per_μm_eV": 4.58, "onset_above_band_gap_eV": 0.07, "onset_of_direct_absorption_at_10_per_μm_eV": 5.21, "direct_absorption_at_589_nm_per_μm": 0, "efficiency_of_an_ideal_solar_cell_0.5_μm_thick_by_direct_absorption_percent": 0.0}, "structure": {"cell": {"a": 8.967, "b": 7.137, "c": 7.422, "beta": 114.39}, "sites": [["Bi", "4e", 0, 0.4433, 0.25], ["Cu", "4a", 0, 0, 0], ["F", "4e", 0, 0.0879, 0.25], ["F", "8f", 0.0063, 0.321, 0.949], ["F", "8f", 0.2289, 0.0183, 0.6192]], "relaxed_in": "r²SCAN", "starting_structure": "a calculated one from the Alexandria database"}, "ground_state": {"method": "r²SCAN", "program": "dft", "energy_above_hull_meV_per_atom": 55, "magnetic_order": "antiferromagnetic"}, "notes_on_the_results": {"notes": ["Every transition is moved up by 3.04 eV, which makes the least direct gap 4.54 eV, as in HSE06. The band gap in HSE06 is 4.51 eV, and without phonons nothing is absorbed between the two.", "The transition across r²SCAN's least direct gap is forbidden or nearly so: its Kane energy 2|p|²/m is under 0.01 eV. No transition at that point up to 3.0 eV higher has a mean Kane energy of 1 eV.", "The polarisations' onsets lie close together: their spread, from where one reaches 1 per μm to where all do, is 0.04 eV.", "Up to 12 eV, the mean ε₂, smoothed, has peaks of 0.25 at 4.7 eV, 1.5 at 5.4 eV and 2.8 at 10.2 eV.", "The shift exceeds the gap that it corrects, so the strength of the absorption near the edge is uncertain. Where that absorption is strong, the index is uncertain too, even at long wavelengths. In a magnet one shift for all transitions is crude, and those within an ion's own shell, which colour many such crystals, are missing. If p, d or f levels of Bi form a band edge, spin–orbit coupling mixes them, which can brighten a weak or forbidden transition, though not one that parity forbids.", "The remaining notes are on the crystal's structure and ground state.", "Without a U, the gap in r²SCAN of a compound with moments on an open d shell can be several times too narrow."]}, "run_times": {"this_property": ["HSE06 single point with band energies (28 atoms, 3×3×3 k-mesh, bands at 9 k-points, spin-polarised): 1.9 min on 16 vCPUs (AMD EPYC).", "r²SCAN single point with independent-particle optics, 2 runs (28 atoms, 96 k-points, spin-polarised): 50 s (1 k-point for the optics, 37 empty bands) and 24 min (90 empty bands) on 16 vCPUs (AMD EPYC).", "Together these used 7.0 vCPU-hours."]}}